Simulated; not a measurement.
{"formula": "URuSb2", "space_group": "P4/nmm", "property": "plasma frequency and Fermi velocity", "method": {"name": "r²SCAN", "program": "The DFT code and BoltzTraP2 26.3.1", "known_error": "In our tests on 28 metals, its plasma frequencies missed the measured ones by 13% in the median and were mostly too high, most of all in the magnets Fe and FeSn, at 1.7 and 2.6 times the measured."}, "notes": ["BoltzTraP2 interpolated the bands from 126 irreducible k-points. The sums over the Fermi surface are at 300 K, without spin–orbit coupling. The plasma frequency is Drude's, unscreened. All electrons are taken to have one mean free path λ, which isn't calculated. Correlations that make electrons heavier are left out.", "In reality an actinide's 5f bands are much changed by spin–orbit coupling and by correlation, which are left out, so these figures are only a rough guide wherever those bands reach the Fermi level.", "These are the figures of the magnetic order that is given, and can change much with that order.", "The remaining notes are on the crystal's structure and ground state.", "A partly filled 5f shell has several states in r²SCAN, and a calculation can end in one that is up to 0.1 eV per atom above the lowest, with another gap and another ranking of the magnetic orders. In our tests, r²SCAN's volumes for metals with moments on uranium ran from 4% too small to 7% too large.", "DFT can miss strong correlation in the 5f bands of uranium, so the real states at the Fermi level may be quite different.", "r²SCAN can give a metal moments that are too large, or that the real one lacks, and can choose the wrong order."], "caution": "The crystal's structure or ground state is in some doubt; see the notes after the results.", "values": {"plasma_frequency_eV": 2.86, "rms_fermi_velocity_1e5_m_per_s": 3.25, "resistivity_times_mean_free_path_1e-16_ohm_m2": 24.3, "lowest_plasma_frequency_eV": 1.62, "highest_plasma_frequency_eV": 3.31, "resistivity_times_mean_free_path_along_best_axis_1e-16_ohm_m2": 19.2, "resistivity_times_mean_free_path_along_worst_axis_1e-16_ohm_m2": 51.6}, "structure": {"origin_choice": 2, "cell": {"a": 4.405, "c": 9.441}, "sites": [["U", "2c", 0.25, 0.25, 0.2367], ["Ru", "2a", 0.75, 0.25, 0], ["Sb", "2b", 0.75, 0.25, 0.5], ["Sb", "2c", 0.25, 0.25, 0.8416]], "relaxed_in": "r²SCAN", "starting_structure": "a calculated one from the Materials Project"}, "ground_state": {"method": "r²SCAN", "program": "dft", "energy_above_hull_meV_per_atom": 0, "magnetic_order": "antiferromagnetic"}, "notes_on_the_results": {"notes": ["The plasma frequency is 3.31 eV in the ab plane and 1.62 along c, with a root mean square of 2.86. On their own k-mesh, these sums have 0.68 states per eV and atom at the Fermi level.", "The resistivity times λ is 19.2 × 10⁻¹⁶ Ω m² in the ab plane and 51.6 along c, with a harmonic mean of 24.3.", "The remaining notes are on the crystal's structure and ground state.", "The ground state's moments on uranium are the spins alone, without the orbital moments that spin–orbit coupling brings. The real moments on uranium, and their order, may be quite different, and in many such metals they vanish."]}, "run_times": {"this_property": ["r²SCAN single point with band energies, 3 runs (8 atoms, 486 k-points, spin-polarised): from 64 s (bands at 50 k-points) to 1.8 min (bands at 320 k-points) on 16 vCPUs (AMD EPYC), summing to 4.0 min.", "BoltzTraP2, band interpolation and Boltzmann transport, 2 runs (8 atoms, 14 bands): 4 s (126 irreducible k-points) and 5 s (50 irreducible k-points) on 4 vCPUs (AMD EPYC).", "Together these used 64 vCPU-minutes."]}}